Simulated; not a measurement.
{"formula": "Nb6VMo", "space_group": "I4/mmm", "property": "optical response and colour of a metal", "method": {"name": "r²SCAN", "program": "dft", "known_error": "In our tests on 21 metals, its reflectance near 633 nm missed the measured one by 4 percentage points in the median, but by 19 to 28 in copper, TiN and AuAl₂, and in an earlier test by 38 in VN."}, "notes": ["The spectrum is that of independent particles, without local fields or spin–orbit coupling. The free electrons' damping isn't calculated, but taken as 0.1 eV. The transitions between bands are smeared by 0.1 eV, and their lifetimes, which would smooth peaks and dips, are left out.", "A reflectance is a flat surface's at normal incidence, and the colour is that of its mirror reflection in daylight. They and ε are means over polarisations. The film is free-standing and has that mean ε, and the sunlight is AM1.5G. The sphere is far smaller than the wavelength, and a value for a range is a mean over photon energy.", "These are the figures of the magnetic order that is given, and can change much with that order. The plasma energy and colour can be far off if the moments are false.", "The lowest plasmon is taken as the first energy at which ε₁ rises through zero with an ε₂ under 2, or under 5 if that zero is sharp. The strongest peak of energy loss can lie far higher. Over 8 eV ε₁ often grazes zero, so the plasmon can be many eV wide, and another zero could have counted. Its energy hasn't been tested against measurement.", "The remaining notes are on the crystal's structure and ground state.", "r²SCAN can give a metal moments that are too large, or that the real one lacks, and can choose the wrong order."], "caution": "The crystal's structure or ground state is in some doubt; see the notes after the results.", "structure": {"cell": {"a": 4.595, "c": 13.053}, "sites": [["Nb", "4e", 0, 0, 0.248], ["Nb", "8g", 0, 0.5, 0.1211], ["V", "2a", 0, 0, 0], ["Mo", "2b", 0, 0, 0.5]], "relaxed_in": "r²SCAN", "starting_structure": "a calculated one from the Alexandria database"}, "values": {"unscreened_plasma_energy_of_free_electrons_eV": 6.48, "least_unscreened_plasma_energy_over_polarisations_eV": 5.79, "polarisation_of_plasmon_and_onset": "across c", "lowest_plasmon_eV": 10.67, "interband_onset_eV": null, "reflectance_percent": {"450 nm": 57, "550 nm": 57, "633 nm": 59, "650 nm": 59}, "permittivity_at_633_nm": {"ε1": -3.6, "ε2": 22}, "interband_ε2": {"0.5 eV": 117, "0.75 eV": 70, "1 eV": 34, "1.25 eV": 25, "1.5 eV": 21, "2 eV": 22, "3 eV": 19, "5 eV": 18}, "plasmonic_quality_−ε1/ε2_at_633_nm": 0.16, "colour_CIELAB": {"L*": 80, "a*": 1, "b*": 0, "C*": 1}, "sunlight_absorbed_by_an_opaque_piece_percent": 32, "daylight_through_a_10_nm_film_percent": 19, "width_of_hyperbolic_range_eV": 0.0, "absorption_of_a_small_sphere_in_water_um2_per_um3": {"400 to 700 nm": 12, "700 to 1350 nm": 4.1}, "mean_interband_ε2_from_800_to_2500_nm": 48}, "ground_state": {"method": "r²SCAN", "program": "dft", "energy_above_hull_meV_per_atom": 28, "magnetic_order": "ferromagnetic", "kind_of_order_is_decided_in_this_method": false}, "notes_on_the_results": {"notes": ["The free electrons' plasma energy is 6.48 eV (6.8 across c and 5.8 along c). The plasmon is given for light polarised across c, where the crystal conducts best. That polarisation's ε₁ first rises through zero at 3.54 eV, but with an ε₂ of 18 that is too damped to count as a plasmon. The lowest zero that is sharp, or has little loss, is the plasmon at 10.67 eV.", "Up to 8 eV, the mean ε₂ of the transitions between bands has a local peak of 22 at 4.7 eV. For light polarised across c, the ε₂ of the transitions between bands is already over 1 at 0.3 eV, the lowest energy that is looked at, so no onset is given. A clear window, in which it stays under 1 just above the plasmon, is looked for only where the plasmon lies under 5 eV.", "The absorption of a small sphere of it in water has no strong, clear peak between 0.5 and 5 eV, but rises to 25 μm² per μm³ by 5 eV. The sphere's plasmon needs ε₁ near −3.5 and a small ε₂.", "From 4.05 eV to 4.36 eV, ε₁ is negative for one polarisation and positive for another, and that is the widest of several such stretches. But to count as hyperbolic it has to be larger in size than ε₂ in both, and no such range is 0.05 eV wide. Within that stretch it comes nearest at 4.24 eV, where ε is −2.4 + 17i across c and 1.8 + 19i along c.", "The remaining notes are on the crystal's structure and ground state.", "The magnetic order is undecided, since the lowest states are too close to rank with confidence."]}, "run_times": {"this_property": ["r²SCAN single point with independent-particle optics (8 atoms, 800 k-points, 400-point k-mesh for the optics, 138 bands, k·p interpolation between the k-points, spin-polarised): 2.8 min on 4 vCPUs (Intel Xeon)."]}}